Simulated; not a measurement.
{"formula": "DyCrO4", "space_group": "I4_122", "property": "infrared spectrum", "method": {"name": "r²SCAN+U (U = 1 eV on Cr), from the harmonic vibrations at Γ and the Born charges, with those charges from Berry phases, and with the electronic permittivity in HSE06", "program": "our DFT code", "known_error": "In our tests of r²SCAN on 200 measured infrared and Raman lines of 41 crystals, half of the frequencies were within 1.6% and nine in ten within 7%, soft ones worst, but no intensity was compared with a measurement; none of those tests used our PAW files with 4f in the core or was on a magnet."}, "notes": ["In our tests HSE06's electronic permittivity was 5% below the measured one in MnO, and 7 to 25% below PBEsol+U's in four oxides.", "By symmetry, the optical modes are 3A1 + 5B1 + 3B2, seen in Raman spectra alone; 4A2, seen in infrared spectra alone; and 9E, seen in both Raman and infrared spectra.", "Only a few kinds of bond are examined in naming a mode's motion, so it may also stretch others.", "The lines are at their harmonic, transverse frequencies. Stability away from Γ wasn't calculated. Intensities are areas, averaged over directions and for a mole of the formula as it's written. A relative one has the largest as 100, and is null where symmetry forbids the line. Brackets give the direction of the field that is absorbed. Only the main shares of the kinetic energy are given.", "The remaining notes are on the crystal's structure and ground state.", "Dy is calculated as trivalent, with its 4f electrons held in the core, so their moment and levels are left out. Its PAW file is pslibrary's, regenerated with an added f projector that was set by agreement with VASP.", "r²SCAN+U can choose the wrong magnetic order, or give one to a crystal that really has none.", "With a U, an order of the d orbitals can distort a crystal far more than it really does."], "values": {"infrared_active_lines": 13, "strongest_line_cm-1": 763, "its_intensity_km_per_mol": 2192, "total_intensity_km_per_mol": 5736, "highest_polar_longitudinal_frequency_cm-1": 948, "lines": [{"frequency_cm-1": 88, "symmetry": "B1", "relative_intensity": null, "raman_active": true, "kinetic_energy": "O 99%", "motion": "turns CrO₄ groups"}, {"frequency_cm-1": 112, "symmetry": "E (⊥ c)", "relative_intensity": 0, "raman_active": true, "kinetic_energy": "Dy 78%"}, {"frequency_cm-1": 124, "symmetry": "B1", "relative_intensity": null, "raman_active": true, "kinetic_energy": "Dy 92%"}, {"frequency_cm-1": 157, "symmetry": "E (⊥ c)", "relative_intensity": 0, "raman_active": true, "kinetic_energy": "O 77%"}, {"frequency_cm-1": 179, "symmetry": "E (⊥ c)", "relative_intensity": 16, "raman_active": true, "kinetic_energy": "Dy 36%, O 35%, Cr 29%"}, {"frequency_cm-1": 181, "symmetry": "A2 (∥ c)", "relative_intensity": 2, "raman_active": false, "kinetic_energy": "O 98%", "motion": "turns CrO₄ groups"}, {"frequency_cm-1": 197, "symmetry": "A2 (∥ c)", "relative_intensity": 34, "raman_active": false, "kinetic_energy": "O 57%, Dy 36%", "motion": "stretches Dy–O"}, {"frequency_cm-1": 244, "symmetry": "B2", "relative_intensity": null, "raman_active": true, "kinetic_energy": "O 100%", "motion": "bends CrO₄ groups"}, {"frequency_cm-1": 250, "symmetry": "E (⊥ c)", "relative_intensity": 0, "raman_active": true, "kinetic_energy": "O 54%, Cr 36%", "motion": "stretches Dy–O"}, {"frequency_cm-1": 261, "symmetry": "B1", "relative_intensity": null, "raman_active": true, "kinetic_energy": "O 49%, Cr 44%", "motion": "shifts CrO₄ groups"}, {"frequency_cm-1": 273, "symmetry": "E (⊥ c)", "relative_intensity": 7, "raman_active": true, "kinetic_energy": "O 94%", "motion": "stretches Dy–O"}, {"frequency_cm-1": 302, "symmetry": "E (⊥ c)", "relative_intensity": 0, "raman_active": true, "kinetic_energy": "O 78%, Cr 21%"}, {"frequency_cm-1": 321, "symmetry": "A1", "relative_intensity": null, "raman_active": true, "kinetic_energy": "O 100%", "motion": "bends CrO₄ groups"}, {"frequency_cm-1": 381, "symmetry": "A1", "relative_intensity": null, "raman_active": true, "kinetic_energy": "O 100%", "motion": "bends CrO₄ groups"}, {"frequency_cm-1": 386, "symmetry": "E (⊥ c)", "relative_intensity": 1, "raman_active": true, "kinetic_energy": "O 88%", "motion": "bends CrO₄ groups"}, {"frequency_cm-1": 402, "symmetry": "A2 (∥ c)", "relative_intensity": 6, "raman_active": false, "kinetic_energy": "O 53%, Cr 43%", "motion": "bends CrO₄ groups"}, {"frequency_cm-1": 432, "symmetry": "B1", "relative_intensity": null, "raman_active": true, "kinetic_energy": "O 74%, Cr 26%", "motion": "bends CrO₄ groups"}, {"frequency_cm-1": 446, "symmetry": "B2", "relative_intensity": null, "raman_active": true, "kinetic_energy": "O 100%", "motion": "bends CrO₄ groups"}, {"frequency_cm-1": 763, "symmetry": "E (⊥ c)", "relative_intensity": 100, "raman_active": true, "kinetic_energy": "O 74%, Cr 26%", "motion": "stretches Cr–O antisymmetrically"}, {"frequency_cm-1": 797, "symmetry": "A2 (∥ c)", "relative_intensity": 75, "raman_active": false, "kinetic_energy": "O 69%, Cr 30%", "motion": "stretches Cr–O antisymmetrically"}, {"frequency_cm-1": 798, "symmetry": "B2", "relative_intensity": null, "raman_active": true, "kinetic_energy": "O 100%", "motion": "stretches Cr–O symmetrically"}, {"frequency_cm-1": 816, "symmetry": "B1", "relative_intensity": null, "raman_active": true, "kinetic_energy": "O 75%, Cr 25%", "motion": "stretches Cr–O antisymmetrically"}, {"frequency_cm-1": 860, "symmetry": "E (⊥ c)", "relative_intensity": 20, "raman_active": true, "kinetic_energy": "O 70%, Cr 30%", "motion": "stretches Cr–O antisymmetrically"}, {"frequency_cm-1": 900, "symmetry": "A1", "relative_intensity": null, "raman_active": true, "kinetic_energy": "O 100%", "motion": "stretches Cr–O symmetrically"}]}, "structure": {"cell": {"a": 7.106, "c": 6.232}, "sites": [["Dy", "4a", 0, 0, 0], ["Cr", "4b", 0, 0, 0.5], ["O", "16g", 0.005, 0.6829, 0.9243]], "relaxed_in": "r²SCAN+U (U = 1 eV on Cr)", "starting_structure": "a measured one from the Crystallography Open Database"}, "ground_state": {"method": "r²SCAN+U", "program": "our DFT code", "energy_above_hull_meV_per_atom": 0, "magnetic_order_without_4f_moments": "ferromagnetic"}, "notes_on_the_results": {"notes": ["The Born charges, as means over directions and each element's atoms, are 4.50 for Dy, 3.85 for Cr and −2.09 for O. A line's dipole needn't follow from the mean Born charges, since their principal values run from 2.49 to 5.10 for Cr and from −3.90 to −0.78 for O.", "The remaining notes are on the crystal's structure and ground state.", "The crystal's structure is within 0.1 Å of space group I4_1/amd.", "The crystal's relaxation began in space group I4_1/amd with 12 atoms in the primitive cell, and didn't keep that symmetry.", "In our tests on oxides of tetravalent or pentavalent Cr, so narrow a gap in r²SCAN with a U was typically a quarter of HSE06's. So it may be several times too narrow, though the only one that we could set against measurement was too wide."]}, "run_times": {"this_property": ["Our DFT code, r²SCAN+U finite-difference Γ-point phonons with their ground state (12 atoms, 256 k-points, spin-polarised): 11 min on 16 vCPUs (Intel Xeon).", "Our DFT code, r²SCAN+U single point with Berry-phase polarisation (12 atoms, 7×7×7 k-mesh, spin-polarised): 69 s on 4 vCPUs (Intel Xeon).", "Our DFT code, r²SCAN+U single point with Berry-phase polarisation, 10 runs (12 atoms, 7×7×7 k-mesh, spin-polarised): 31 s to 2.0 min each on 16 vCPUs, summing to 12 min.", "Our DFT code, HSE06 single point (12 atoms, 45 k-points, spin-polarised): 57 s on 16 vCPUs (AMD EPYC).", "Our DFT code, HSE06 DFPT permittivity and Born charges with their ground state (12 atoms, 45 k-points, spin-polarised): 13 min on 32 vCPUs (Intel Xeon).", "Together these used 13 vCPU-hours."]}}